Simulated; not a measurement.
{"material": "amorphous Si₆₂B₃₈ oxide", "nominal_atomic_percent": {"B": 13.52, "O": 64.41, "Si": 22.06}, "how_its_cells_were_made": "The learned potential PET-MAD-S 1.6 cooled 6 melts of about 103 atoms (starting temperature 4300 to 4500 K) at 120 K/ps, with its pressure corrected to DFT's, to 45% of their starting temperature, and then to 300 K in a few ps. VASP, in r²SCAN+rVV10 without spin, then relaxed each glass's atoms and volume at 0 K. Springs kept the hot anions from pairing. So fast a quench leaves more disorder than a real glass has, and the composition may really crystallise or unmix.", "cell": "Number 5 of 6. One cell's values scatter about the glass's.", "atoms_in_the_cell": {"B": 14, "O": 67, "Si": 23}, "structure": {"method": "A learned potential's quench, last relaxed in r²SCAN+rVV10 by our DFT code.", "cubic_cell_side_angstrom": 11.431, "positions_angstrom": {"B": [[8.69, 8.15, 5.92], [2.1, 5.56, 2.71], [5.23, 4.71, 5.61], [9.27, 2.74, 0.49], [11.22, 4.92, 2.32], [6.45, 5.94, 2.22], [9.14, 4.97, 10.53], [8.6, 5.01, 6.7], [11.17, 7.69, 5.88], [5.79, 1.53, 3.63], [2.35, 11.41, 7.83], [10.61, 2.76, 3.29], [9.77, 3.16, 8.03], [0.42, 9.9, 7.18]], "O": [[2.74, 6.33, 3.65], [5.68, 2.39, 0.68], [7.21, 7.74, 9.07], [1.69, 1.17, 8.02], [3.23, 1.91, 11.23], [1.07, 0.49, 11.38], [8.41, 5.12, 5.36], [6.33, 2.71, 3.19], [5.79, 5.81, 5.06], [3.25, 4.64, 8.21], [5.55, 6.95, 2.06], [10.15, 10.75, 11.04], [8.6, 1.09, 6.14], [7.87, 9.42, 10.95], [5.57, 5.76, 8.83], [1.61, 3.4, 6.65], [9.48, 3.76, 11.03], [10.13, 5.91, 10.42], [1.1, 6.89, 11.17], [0.23, 1.86, 3.16], [3.46, 5.88, 10.46], [7.87, 5.25, 10.08], [11.04, 2.79, 8.4], [0.22, 8.62, 6.74], [5.56, 0.52, 2.73], [5.65, 9.91, 9.41], [10.22, 8.18, 0.19], [9.85, 7.44, 5.72], [10.77, 10.69, 7.48], [10.19, 1.72, 0.55], [3.35, 7.83, 0.79], [3.86, 4.62, 5.68], [11.2, 11.05, 1.97], [5.29, 1.0, 9.93], [2.64, 8.63, 5.3], [0.58, 6.94, 5.11], [1.39, 11.07, 4.19], [8.34, 11.2, 8.38], [7.84, 5.8, 7.52], [1.59, 8.65, 3.19], [0.94, 4.94, 3.06], [3.37, 10.77, 10.59], [5.72, 7.93, 11.13], [3.16, 0.03, 1.64], [1.7, 10.31, 7.34], [10.43, 3.83, 2.46], [4.83, 3.62, 10.01], [8.62, 9.26, 6.69], [11.25, 1.62, 6.12], [6.03, 3.69, 6.09], [9.66, 2.54, 4.24], [9.69, 9.03, 9.14], [10.84, 5.96, 1.53], [8.17, 2.71, 1.3], [10.25, 11.42, 4.39], [3.85, 10.29, 3.8], [4.01, 2.36, 6.96], [3.68, 11.25, 8.11], [9.6, 4.22, 7.2], [7.48, 6.08, 3.11], [7.58, 7.69, 5.28], [5.12, 9.6, 1.62], [8.68, 2.41, 8.42], [5.46, 1.36, 4.94], [2.55, 5.43, 1.43], [6.35, 4.77, 1.51], [6.42, 1.41, 7.42]], "Si": [[4.27, 4.99, 9.4], [0.69, 2.23, 7.32], [9.34, 10.02, 7.91], [7.34, 6.18, 4.72], [7.13, 6.13, 8.92], [3.16, 3.75, 6.88], [6.67, 3.18, 1.66], [2.66, 0.43, 0.14], [9.92, 1.3, 5.27], [4.93, 8.08, 1.09], [5.49, 2.17, 6.35], [10.96, 6.74, 0.11], [2.37, 9.77, 4.12], [7.99, 1.17, 7.64], [4.53, 11.07, 9.47], [4.45, 10.83, 2.42], [1.89, 7.5, 4.36], [2.6, 6.52, 0.23], [0.1, 0.24, 3.42], [9.48, 9.32, 10.72], [4.76, 2.25, 10.81], [10.99, 0.32, 0.52], [6.61, 8.81, 10.12]]}}, "density": {"method": "The volume that VASP's r²SCAN+rVV10 gave after the learned potential's quench.", "known_error": "It was 4% from the measured density (root mean square) in 45 oxide glasses and dense films.", "g_per_cm3": 2.08}, "thermal_conductivity": {"method": "Calculated by the harmonic theory of Allen and Feldman, in r²SCAN+rVV10 without spin, by our plane-wave PAW DFT code. That relaxed the cell's atoms again at its volume, to 0.003 eV/Å, and found its force constants by perturbation theory, at 500 eV and Γ. They were interpolated to 4×4×4 wavevectors, with the long-ranged forces of the Born charges. A mode's diffusivity sums its couplings to the others by the heat flux, and we gave that sum's delta function a Gaussian's standard deviation of 1.6 meV, which is four spacings of the lower half of the modes. The modes have Bose–Einstein statistics, and the structure is frozen at every temperature. Anharmonicity, the long free paths of sound waves, any electrons' heat and a film's interfaces are left out.", "known_error": "It usually reads low, and it failed its check on films. For about 55 bulk oxide glasses at room temperature, it gave a median 0.8 of the measured value, and 0.65 to 1.1 for eight in ten. About a quarter of those were measured as diffusivities, which we multiplied by our own heat capacities. For 19 oxide and nitride films the median was 0.8 too, but that range was 0.5 to 1.6, and it predicted the changes between one laboratory's films no better than assuming none. In–Zn and In–Ga–Zn oxides read 0.45 to 0.75, and no oxide of Hf or Zr could be checked. Other temperatures are nearly unchecked, and the cold values can be much lower still, as Si₃N₄'s was at 100 K.", "cautions": ["Some of these results are doubtful; see the notes after them."], "at_300_k_w_per_m_k": 0.814, "along_x_y_and_z_at_300_k_w_per_m_k": [0.97, 0.881, 0.59], "by_temperature_w_per_m_k": {"100 K": 0.426, "150 K": 0.571, "200 K": 0.675, "250 K": 0.753, "300 K": 0.814, "400 K": 0.901, "500 K": 0.959, "600 K": 0.998}, "notes_on_the_results": {"cautions": ["In this cell, some interpolated modes away from Γ are imaginary, and are left out."]}}, "dielectric_response": {"method": "Perturbation theory in r²SCAN+rVV10 by our DFT code, on a shifted 2×2×2 mesh, with the ions' part from the harmonic modes at Γ. One soft mode can dominate that part in a cell.", "known_error": "These weren't themselves checked against measurements. In 356 oxide cells both constants were a median 2% above those of a method in VASP, whose static constant erred by about 25% against measured oxides. That one was 1.6 to 1.8 times too high for five of nine films with much La or Zr, and only 0.4 to 0.6 of the four highest measured constants, those of Nb₂O₅, SrTa₂O₆, LaLuO₃ and a bismuth borate.", "electronic_dielectric_constant": 2.12, "static_dielectric_constant": 3.61, "mean_born_charges_e": {"B": 2.24, "O": -1.57, "Si": 3.21}}, "run_times": ["r²SCAN+rVV10 relaxation, perturbation theory with a field and Allen–Feldman sums in our DFT code (104 atoms): 445 s on 16 vCPUs (AMD EPYC)."]}